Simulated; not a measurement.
{"fragment": "WCl5", "formula": "WCl5", "covered_by": "Cl*, 8 in the cell, or 6.4 a nm²", "face": "tetragonal WSi₂(112)", "about": "Part of a network of reactions for the thermal atomic layer deposition of WSi2 on itself. The slab was cut from the crystal at rev-vdW-DF2's lattice (a = 3.226, c = 7.858 Å), and is 8.4 Å thick, with its lowest 57% of atoms held and Si outermost. In rev-vdW-DF2 it had the lowest surface energy of 19 endings of 9 low-index faces that aren't polar, each in its smallest cell, at chemical potentials midway between those of the film's equilibria with its two neighbouring solids. In rev-vdW-DF2's tests of this slab with Cl, CO and an adatom, a finer k-mesh than the energies' moved an energy of adsorption by up to 0.005 eV (0.3%), a wider cell (where the site was the same) by 0.04 eV (2.4%), and more held layers by 0.09 eV (5.5%), where the percentages are of those energies' mean size. Its outer atoms shift off their symmetric places, in patterns that lie within 0.02 eV a cell of one another. The film is taken to be this form of the crystal, though it may grow in another, or be amorphous.", "method": "Plane-wave PAW DFT in our DFT code. rev-vdW-DF2 made the structures and vibrations, from starts that learned potentials proposed, and r²SCAN+rVV10, optB88-vdW and RPBE are single points on those structures. optB88-vdW is close kin to rev-vdW-DF2, so their agreement shows little. RPBE has no dispersion, so it binds large fragments too weakly, to the slab and to each other. A star marks what is adsorbed. Energies are electronic, with no zero-point energy unless they say so. PET-MAD ran with D3 dispersion. The slab is W24Si60, with its lowest 48 atoms held, in a cell of 1.24 nm² by 30 Å, with a dipole correction. Its k-mesh is 2×2 shifted for structures and 3×3 for energies, which are extrapolated from a Gaussian smearing of 0.2 eV. Each energy had a search for lower electronic states. rev-vdW-DF2's also tested for a magnet, and the other methods have spin only where it found one. In a bond or a structure the slab's atoms are marked (s) and the layer's (l), and z is from the slab's highest atom under the layer alone. Atoms count as bonded within 1.22 times the sum of their covalent radii plus 0.1 Å, and hollows of different stacking aren't told apart. Wavenumbers are with the slab held still, so by the reduced mass the stretch of a bond to one of its atoms is too low, by up to about half where that atom is much the lighter. The layer is held still too, so the stretch of a heavy atom's bond to one of its light atoms can be several times too low. The layer's copies are spectators, and whatever the equation names is added to them. Every structure has that same count, which stay whole on the slab but are arranged anew, and its energy is taken against the layer alone, as its own search arranged it, which needn't be the lowest way. What is added can squeeze the spectators into the rest of a small cell, which can cost more than on a wide face at this coverage. Only a metal atom that is added, bare or in a complex, may bond to spectators, and not if one of its ligands is their like. Any other bond to one counts as another species, and so as another step. Whether such a layer would form, or last at a process's temperature, isn't tested here.", "the_layer_alone_in_rev-vdW-DF2": {"copies_by_their_bonds": {"Cl to 1 Si": 6, "Cl to 1 Si and 1 W": 2}, "it_rebuilds_the_face": "It moves atoms of the slab by up to about 1.3 Å."}, "known_errors": ["Against 9 binding energies of H, O and small molecules on Ru, Rh and Ir, derived from measurements, the mean absolute error was 0.33 eV (29% of the mean size) in rev-vdW-DF2, 0.49 (43%) in r²SCAN+rVV10, 0.33 (29%) in optB88-vdW and 0.29 (25%) in RPBE. In rev-vdW-DF2, all of them were too strong. RPBE's error is mostly that of NH₃ and two alkanes, which it binds too weakly or not at all. In rev-vdW-DF2, 7 differences between them of over 0.2 eV (0.61 on average) were 25% off, and 100% had the right sign. So rev-vdW-DF2 missed our pass mark (0.2 eV and 25%, with differences under 50% off and 85% right in sign). Trends between faces are barely tested. No measured case had a halogen, a precursor or a large ligand, or was on Mo or a compound.", "In all 26 whole reactions that were checked against tabulated enthalpies (of metal halides, carbonyls and RuO₄), all four methods put the way from the gaseous precursor to the film too far uphill, by a mean 1.6 to 1.9 eV a molecule (47% to 57% of the mean size). Their spread doesn't show this error, and how it's shared among the steps is unknown.", "That check is of clean faces. Among spectators only two values were checked, water's binding among O on Ru and CO's barrier to burning among O on Rh (with 0.44 of a layer, against the measured 0.5), and the mean absolute error was 0.18 eV (20% of the mean size) in rev-vdW-DF2, 0.33 (37%) in r²SCAN+rVV10, 0.18 (21%) in optB88-vdW and 0.27 (30%) in RPBE. These are too few for a pass.", "A lower arrangement may exist. A fragment that is no step's reactant has seldom had such a start.", "Of 161 random states and tops on covered faces, a search twice as long from another seed found one lower by over 0.1 eV for 29 (18%), by 1.12 eV at most, and only a higher one for 25. It found one for 1 of the 2 that had none.", "In 14 random cases with no spin in the narrower cells, VASP's r²SCAN+rVV10 gave the saddles' heights over their two ends within 0.008 eV of this program's on average (1.0% of their mean size), and 0.04 eV at worst."], "search": "The learned potential PET-MAD relaxed 112 starts, and then 96 changes to the lowest. The starts brought the free molecule down onto the layer or into a hole in it, or took its poses from the clean face, so a lower form may lie behind a barrier. Some were set aside, as it bonded to a spectator (7 starts); one of the slab's atoms left its site (7 starts); it broke up (5 starts); a spectator rose out of contact with the slab (4 starts). Another learned potential relaxed the lowest again. DFT relaxed 6 of the proposed structures.", "reaction": "WCl5(g) → WCl5*", "its_energy_eV": {"covered": {"rev-vdW-DF2": -0.59, "r²SCAN+rVV10": -0.67, "optB88-vdW": -0.78, "RPBE": 0.46, "range": "1.24 eV, 198% of their mean size (0.19 eV without RPBE)", "signs": "differ, but only by RPBE's"}, "clean": {"rev-vdW-DF2": -2.9, "r²SCAN+rVV10": -3.2, "optB88-vdW": -2.88, "RPBE": -1.32}}, "rise_from_the_clean_face_eV": {"rev-vdW-DF2": 2.3, "r²SCAN+rVV10": 2.52, "optB88-vdW": 2.11, "RPBE": 1.78, "range": "0.74 eV, 34% of their mean size (0.41 eV without RPBE)", "signs": "agree"}, "in_rev-vdW-DF2": {"bonded": "Cl to 1 Si", "bonded_on_the_clean_face": "W to 2 Si and 1 W; Cl to 1 Si (×4)", "bonds_to_the_slab_Å": {"Cl5–Si(s)": [2.29]}, "own_bonds_Å": {"W1–Cl2": 2.23, "W1–Cl3": 2.25, "W1–Cl4": 2.27, "W1–Cl5": 2.57, "W1–Cl6": 2.25}, "bader_charge_e": -0.37, "bader_charges_e": {"W1": 1.96, "Cl2": -0.41, "Cl3": -0.43, "Cl4": -0.44, "Cl5": -0.65, "Cl6": -0.42}, "work_function_eV": {"the_layer_alone": 5.46, "with_it": 5.53}, "moment_of_the_cell_μB": 1.54, "to_the_nearest_spectators_Å": ["Cl5–Cl(l) 3.24", "Cl5–Cl(l) 3.44", "Cl5–Cl(l) 3.53"], "structure_Å": "W1 0.00 0.00 4.17; Cl2 0.20 -2.20 4.47; Cl3 1.77 1.28 3.64; Cl4 0.09 0.51 6.38; Cl5 -0.20 -0.43 1.64; Cl6 -2.11 0.74 3.93; Si(s) 1.41 -1.30 0.25; Cl(l) 2.31 -2.48 1.73; Cl(l) 2.87 0.42 0.33; Cl(l) -1.03 2.99 1.39"}, "notes": ["WCl5* is bound differently on the clean face (W to 2 Si and 1 W; Cl to 1 Si (×4)), so the two faces' values are of unlike states."], "doubts": ["Some of these results are doubtful; see the notes after them."], "notes_on_the_results": {"doubts": ["WCl5*, with the layer, moves an atom of the slab by about 1.64 Å, so it doesn't simply lie on the face as that was cut."]}, "run_times": ["a search for a fragment's layers with the learned potential PET-MAD (102 atoms): 2,910 s on 16 vCPUs (AMD EPYC).", "anneals by molecular dynamics, and relaxations with a learned potential, and not DFT (92 atoms): 104 s on one shared H100.", "relaxations with a learned potential, and not DFT, 2 runs (92 to 98 atoms): 1 to 2 s each on one shared H100.", "rev-vdW-DF2 relaxation of a slab in our DFT code, 11 runs (92 to 98 atoms): 60 to 403 s each on 16 vCPUs (AMD EPYC, Intel Xeon).", "rev-vdW-DF2 single point on a slab in our DFT code, with a search for lower electronic states, 6 runs (92 to 98 atoms): 25 to 503 s each on 16 vCPUs (AMD EPYC).", "a search for a fragment's poses with the learned potential PET-MAD (90 atoms): 1,185 s on 16 vCPUs (AMD EPYC).", "a search for a fragment's poses among spectators with the learned potential PET-MAD (98 atoms): 1,184 s on 16 vCPUs (Intel Xeon).", "r²SCAN+rVV10 single point on a slab in our DFT code, with a search for lower electronic states, 3 runs (92 to 98 atoms): 133 to 2,597 s each on 16 vCPUs (AMD EPYC, Intel Xeon).", "optB88-vdW single point on a slab in our DFT code, with a search for lower electronic states, 3 runs (92 to 98 atoms): 37 to 355 s each on 16 vCPUs (AMD EPYC, Intel Xeon).", "RPBE single point on a slab in our DFT code, with a search for lower electronic states, 3 runs (92 to 98 atoms): 67 to 260 s each on 16 vCPUs (AMD EPYC, Intel Xeon).", "rev-vdW-DF2 force constants of an adsorbate by finite differences in our DFT code (98 atoms): 874 s on 16 vCPUs (AMD EPYC).", "rev-vdW-DF2 relaxation with a molecule's height held in our DFT code, with the learned potential PET-MAD choosing the steps, 2 runs (98 atoms): 363 to 595 s each on 16 vCPUs (AMD EPYC, Intel Xeon)."]}